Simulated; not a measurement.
{"formula": "TiSnF6", "space_group": "C2/m", "property": "effective masses", "method": {"name": "r²SCAN without spin–orbit coupling or phonons, as the bare bands' conductivity masses, averaged over each edge's carriers at 300 K", "program": "The DFT code and BoltzTraP2 26.3.1"}, "notes": ["A carrier's mass is the harmonic mean over directions.", "The distance to the next band is the least at one k-point, among the states within 0.1 eV of the edge.", "A density-of-states mass gives the effective density of states at 300 K, and can lie under the conductivity mass where a band isn't parabolic.", "Coordinates of k are in the reciprocal axes of the conventional cell.", "The remaining notes are on the crystal's structure and ground state.", "The gap of a halide in r²SCAN is typically 25 to 35% too narrow, by our tests."], "caution": "Some of these results are doubtful; see the notes after them.", "structure": {"cell": {"a": 9.772, "b": 6.036, "c": 5.734, "beta": 124.14}, "sites": [["Ti", "2a", 0, 0, 0], ["Sn", "2d", 0, 0.5, 0.5], ["F", "4i", 0.2185, 0, 0.0991], ["F", "8j", 0.056, 0.2195, 0.2712]], "relaxed_in": "r²SCAN", "starting_structure": "a calculated one from the Alexandria database"}, "values": {"electron_mass_mₑ": 6.9, "electron_masses_by_direction_mₑ": {"at 19° from [101]": 4.3, "along b": 9.5, "at 15° from [10−1]": 10}, "electron_density_of_states_mass_mₑ": 5.9, "effective_density_of_conduction_states_at_300_K_per_cm3": 3.6e+20, "conduction_bottom_at": "zone-boundary point k = (1, 0, −0.5)", "distance_to_the_next_conduction_band_eV": 0.0, "hole_mass_mₑ": 0.94, "hole_masses_by_direction_mₑ": {"at 3° from c": 0.84, "along b": 0.9, "at 3° from the normal to the bc plane": 1.1}, "hole_density_of_states_mass_mₑ": 1.6, "effective_density_of_valence_states_at_300_K_per_cm3": 5.1e+19, "valence_top_at": "zone-boundary point k = (0.5, 0.5, 0)", "distance_to_the_next_valence_band_eV": 2.71}, "ground_state": {"method": "r²SCAN", "program": "dft", "energy_above_hull_meV_per_atom": 45, "magnetic_order": "none"}, "notes_on_the_results": {"notes": ["The remaining notes are on the crystal's structure and ground state.", "The crystal's relaxation moved far from the starting structure.", "The crystal lies 45 meV per atom above another structure of this formula, one from our own calculations in space group P-1."], "on_the_method": {"known_error": "We have no test on bands as narrow as its electrons', whose masses depend strongly on the functional, and whose real carriers often hop as small polarons, while in our tests the holes' masses of nine semiconductors were 13% off HSE06's."}}, "run_times": {"this_property": ["r²SCAN single point with band energies (8 atoms, 4×4×4 k-mesh, bands at 100 k-points): 7 s on 4 vCPUs (AMD EPYC).", "r²SCAN single point with band energies, 4 runs (8 atoms, 4×4×4 k-mesh): from 6 s (bands at 268 k-points) to 8 s (bands at 320 k-points) on 16 vCPUs (AMD EPYC), summing to 27 s.", "BoltzTraP2, band interpolation and Boltzmann transport (8 atoms, 4 bands, 622 irreducible k-points): 10 s on 4 vCPUs (AMD EPYC).", "Together these used 8.3 vCPU-minutes."]}}